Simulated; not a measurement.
{"formula": "LiCrO2", "space_group": "R-3m", "property": "dielectric response", "method": {"name": "r²SCAN+U (U = 1 eV on Cr) finite displacements for the vibrations and the Born charges, by forces and Berry phases, and HSE06 perturbation theory for the electronic permittivity, at 0 K, in its magnetic order and averaged over that order's domains", "program": "dft", "known_error": "In our tests of this method on magnetic insulators in which HSE06 gave a value, most of them with a U, the electronic permittivity was typically 5% from the measured one (12 crystals, whose mean errors reached 10%), and the static one typically 7% (15, many measured at room temperature, whose mean errors reached 21%)."}, "notes": ["Perturbation theory here doesn't take r²SCAN with spin, so the electronic permittivity is HSE06's, on the same structure.", "The indices and the reflectance, at normal incidence, hold well below the gap and above the vibrations, and the polarisability is by Clausius and Mossotti's relation. A single permittivity is a mean over directions, and the single index and the reflectance follow from the mean electronic permittivity. The principal indices are listed lowest first, and the birefringence is their spread.", "Tensors have x along a and y in the plane of a and b, and a Born tensor is that of the atom at its site's listed position, with a row for each direction of the field.", "The listed frequencies are harmonic, at Γ and transverse, with each degenerate set given once. Stability away from Γ wasn't calculated.", "The remaining notes are on the crystal's structure and ground state.", "In our tests on oxides, the gap in r²SCAN with a U missed measured ones by 0.5 eV on average, and was about as often too wide as too narrow.", "r²SCAN+U can choose the wrong magnetic order, or give one to a crystal that really has none."], "caution": "The crystal's structure or ground state is in some doubt; see the notes after the results.", "structure": {"cell": {"a": 2.9, "c": 14.382}, "sites": [["Li", "3a", 0, 0, 0], ["Cr", "3b", 0, 0, 0.5], ["O", "6c", 0, 0, 0.2424]], "relaxed_in": "r²SCAN+U (U = 1 eV on Cr)", "starting_structure": "a measured one from the Crystallography Open Database"}, "values": {"static_permittivity": 13.0, "electronic_permittivity": 4.14, "ionic_permittivity": 8.83, "refractive_index": 2.03, "principal_refractive_indices": [1.811, 2.138, 2.138], "birefringence": 0.326, "reflectance_below_the_gap": 0.116, "electronic_polarisability_Å3_per_formula_unit": 4.26, "static_permittivity_tensor": [[14.8, 0, 0], [0, 14.8, 0], [0, 0, 9.33]], "electronic_permittivity_tensor": [[4.57, 0, 0], [0, 4.57, 0], [0, 0, 3.28]], "born_charges_e": [{"site": "Li", "mean": 1.26, "tensor": [[1.09, 0, 0], [0, 1.09, 0], [0, 0, 1.58]]}, {"site": "Cr", "mean": 2.83, "tensor": [[3.49, 0, 0], [0, 3.49, 0], [0, 0, 1.51]]}, {"site": "O", "mean": -2.04, "tensor": [[-2.29, 0, 0], [0, -2.29, 0], [0, 0, -1.55]]}], "infrared_active_frequencies_cm-1": [225, 395, 467, 597], "permittivity_that_each_adds": [2.92, 1.94, 3.89, 0.08], "other_optical_frequencies_cm-1": [454, 589], "highest_polar_longitudinal_frequency_cm-1": 726}, "measured": ["Measured: highest zone-centre phonon 589 cm⁻¹ (powder, Raman scattering at ambient conditions)."], "ground_state": {"method": "r²SCAN+U", "program": "dft", "energy_above_hull_meV_per_atom": 0, "magnetic_order": "antiferromagnetic"}, "notes_on_the_results": {"notes": ["Of the 8.83 that the ions add to the mean permittivity, 3.89 comes from the vibration at 467 cm⁻¹ (kinetic energy 63% O and 37% Cr), 2.92 from that at 225 cm⁻¹ (92% Li) and 1.94 from that at 395 cm⁻¹ (76% Li and 23% O). The polar vibrations' mean frequency, weighted by what each adds and taken over inverse squares, is 317 cm⁻¹.", "The lowest optical vibration's kinetic energy is 92% Li, and the highest one's 42% Cr, 42% O and 16% Li.", "The structure's symmetry forbids piezoelectricity.", "For comparison, the crystal was relaxed again and calculated wholly in PBEsol, with a U of 2.8 eV on Cr. Its volume there is 0.5% smaller. Its gap on the k-mesh is then 3.07 eV. That gives a mean electronic permittivity of 4.80 and a static one of 13.8, with the lowest vibration at 222 cm⁻¹. That relaxation, and any run in PBEsol with phonons or Berry phases, count in this record's times, but not in its values.", "The remaining notes are on the crystal's structure and ground state.", "A non-collinear magnetic order, of which none was calculated, is likely to be lower.", "In its magnetic order, a distortion strains the crystal by up to 0.3% and shifts atoms by up to 0.02 Å, which is averaged out in the structure that is given."]}, "run_times": {"this_property": ["r²SCAN+U finite-difference Γ-point phonons with their ground state (16 atoms, 60 k-points, spin-polarised): 1.7 min on 16 vCPUs (Intel Xeon).", "r²SCAN+U single point with Berry-phase polarisation (16 atoms, 100 k-points, spin-polarised): 41 s on 4 vCPUs (Intel Xeon).", "r²SCAN+U single point with Berry-phase polarisation, 12 runs (16 atoms, 100 k-points, spin-polarised): 12 to 24 s each on 16 vCPUs (Intel Xeon), summing to 3.4 min.", "HSE06 single point (16 atoms, 16 k-points, spin-polarised): 16 s on 16 vCPUs (Intel Xeon).", "HSE06 DFPT permittivity and Born charges with their ground state (16 atoms, 16 k-points, further k-points of its own for the field's response, spin-polarised): 3.0 min on 16 vCPUs (Intel Xeon).", "PBEsol+U single point (16 atoms, 60 k-points, spin-polarised): 7 s on 4 vCPUs (AMD EPYC).", "PBEsol+U single point (16 atoms, 300 k-points, spin-polarised): 10 s on 16 vCPUs (AMD EPYC).", "PBEsol+U relaxation (16 atoms, 60 k-points, spin-polarised, 7 steps): 11 s on 16 vCPUs (AMD EPYC).", "PBEsol+U single point with band energies, 3 runs (16 atoms, 300 k-points, spin-polarised): from 10 s (bands at 36 k-points) to 14 s (bands at 122 k-points) on 16 vCPUs (AMD EPYC), summing to 34 s.", "PBEsol+U DFPT Γ-point phonons, permittivity and Born charges with their ground state (16 atoms, 60 k-points, further k-points of its own for the field's response, spin-polarised): 29 s on 16 vCPUs (AMD EPYC).", "Together these used 2.6 vCPU-hours."]}}